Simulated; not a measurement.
{"formula": "BeSiSb2", "space_group": "I-42d", "property": "lattice thermal conductivity", "of": {"temperature_K": 300}, "method": {"name": "the phonons' Boltzmann equation with three-phonon, four-phonon and isotope scattering, and wave-like tunnelling between branches, on forces from r²SCAN+rVV10", "program": "The DFT code, phono3py 4.13 and FourPhonon 1.3, with our own scripts for the force constants", "known_error": "In our test of r²SCAN near 300 K on 44 crystals that are bonded in three dimensions, it lay typically 13% above single crystals' measured values and 50% above polycrystals', and one in ten was off by a factor of 2."}, "notes": ["The conductivity is a mean over directions, for the perfect lattice as it is at 0 K, whether or not that survives to this temperature.", "The force constants were fitted to the forces in 140 randomly displaced supercells, with Born charges found by perturbation theory with r²SCAN.", "The strongest bonds set the cubic forces' share, which says little of a loosely held atom.", "The carriers' medians are weighted by the heat that each mode carries, and that of the free path needn't be the product of the other two. These medians follow whichever modes still carry the heat, so more scattering can raise them.", "Branches are counted from the lowest at each wavevector.", "The phonons' mesh has 1,210 wavevectors, and a listed mode's share of the heat is that of all its equivalent wavevectors together. The modes nearest Γ also stand for the longer waves that the mesh misses, so their shares, and those of the lowest frequencies, depend on the mesh. The four-phonon rates are sampled at random, so the lifetime and share of a mode that is scattered mostly that way can be far off.", "The grains' walls are taken to scatter every phonon. The values by axis within one grain include tunnelling.", "The crystal is taken as perfectly ordered, and any mixing of its elements on one kind of site, as in a solid solution, would usually lower the conductivity, and greatly if their masses differ widely.", "Wavevectors q are in the reciprocal axes of the conventional cell.", "The values leave out spin–orbit coupling.", "The remaining notes are on the crystal's structure and ground state.", "Without spin–orbit coupling, a narrow gap in r²SCAN+rVV10 of a compound of Sb, Te, Hg or Tl can be too wide as well as too narrow.", "With spin–orbit coupling a gap in r²SCAN+rVV10 is usually too narrow, so it needn't be nearer the real one than the gap without."], "values": {"conductivity_W_per_m_K": 80, "conductivity_by_axis_W_per_m_K": {"a": 82, "b": 82, "c": 77}, "isotopically_pure_conductivity_W_per_m_K": 89, "conductivity_in_100_nm_grains_W_per_m_K": 20, "conductivity_by_axis_within_one_100_nm_grain_W_per_m_K": {"a": 20, "b": 20, "c": 18}, "frequency_below_which_heat_is_carried_in_100_nm_grains_cm-1": {"50%": 89, "90%": 125}, "percent_of_heat_by_the_lowest_three_branches_in_100_nm_grains": 37, "lattice_thermal_diffusivity_mm2_per_s": 55, "isochoric_heat_capacity_MJ_per_m3_K": 1.45, "heat_carriers": {"median_free_path_nm": 310, "median_speed_km_per_s": 2.5, "median_lifetime_ps": 130, "percent_of_heat_capacity_that_carries_half_the_heat": 3.4}, "frequency_below_which_heat_is_carried_cm-1": {"50%": 67, "90%": 110}, "percent_of_heat_by_frequency_cm-1": {"0 to 20": 3, "20 to 40": 22, "40 to 60": 19, "60 to 80": 17, "80 to 100": 21, "100 to 120": 15, "over 120": 4}, "percent_of_heat_by_branch": {"1": 19, "2": 18, "3": 22, "4": 4, "5": 6, "6": 8, "7 to 24": 22}, "modes_that_carry_the_most_heat": [{"branch": 3, "at": "q = (1/11, 0, 0)", "equivalent_wavevectors": 4, "frequency_cm-1": 25, "speed_km_per_s": 4.7, "lifetime_ps": 1200, "percent_of_heat": 4.2}, {"branch": 1, "at": "q = (1/11, 0, 1/5)", "equivalent_wavevectors": 8, "frequency_cm-1": 20, "speed_km_per_s": 2.5, "lifetime_ps": 1400, "percent_of_heat": 2.5}, {"branch": 3, "at": "q = (0, 0, 1/5)", "equivalent_wavevectors": 2, "frequency_cm-1": 27, "speed_km_per_s": 4.7, "lifetime_ps": 1100, "percent_of_heat": 2.2}, {"branch": 3, "at": "q = (1/11, 0, 1/5)", "equivalent_wavevectors": 8, "frequency_cm-1": 39, "speed_km_per_s": 4.8, "lifetime_ps": 300, "percent_of_heat": 2.0}, {"branch": 3, "at": "q = (1/11, 1/11, 1/5)", "equivalent_wavevectors": 8, "frequency_cm-1": 49, "speed_km_per_s": 5.1, "lifetime_ps": 260, "percent_of_heat": 1.6}, {"branch": 3, "at": "q = (2/11, 1/11, 1/5)", "equivalent_wavevectors": 16, "frequency_cm-1": 65, "speed_km_per_s": 4.6, "lifetime_ps": 150, "percent_of_heat": 1.4}, {"branch": 3, "at": "q = (1/11, 1/11, 0)", "equivalent_wavevectors": 4, "frequency_cm-1": 38, "speed_km_per_s": 4.9, "lifetime_ps": 400, "percent_of_heat": 1.3}, {"branch": 1, "at": "q = (1/11, 1/11, 0)", "equivalent_wavevectors": 4, "frequency_cm-1": 18, "speed_km_per_s": 2.5, "lifetime_ps": 1400, "percent_of_heat": 1.1}], "heat_capacity_weighted_anharmonic_linewidth_percent_of_frequency": 0.15, "cubic_forces_at_classical_thermal_displacements_percent_of_harmonic": 16, "four_phonon_percent_of_heat_carrying_phonons_scattering": 19, "tunnelling_percent_of_conductivity": 0}, "structure": {"cell": {"a": 5.795, "c": 11.588}, "sites": [["Be", "4a", 0, 0, 0], ["Si", "4b", 0, 0, 0.5], ["Sb", "8d", 0.2283, 0.25, 0.125]], "relaxed_in": "r²SCAN+rVV10", "starting_structure": "a calculated one from the Alexandria database"}, "ground_state": {"method": "r²SCAN+rVV10", "program": "dft", "energy_above_hull_meV_per_atom": 39, "magnetic_order": "none"}, "notes_on_the_results": {"notes": ["The conductivity would be 29% higher without four-phonon scattering, and 3% lower in the relaxation-time approximation.", "Our own correction for the longest sound waves, which phono3py's mesh samples poorly, gives 7% of the conductivity.", "By the fitted force constants, the lowest optical mode at Γ is 82 cm⁻¹, moving the atoms mostly perpendicular to c, with 89% of its kinetic energy on Sb; and the lowest mode of the waves that double the cell, at q = (1/2, 1/2, 0), is 60 cm⁻¹, moving the atoms mostly perpendicular to c, with 88% of its kinetic energy on Sb. A mode can be low because its atoms are heavy, so these shares needn't show which atom is held most loosely.", "A separate calculation of its harmonic spectrum, by frozen waves, found no imaginary mode at its own wavevectors."]}, "run_times": {"this_property": ["Drawing of randomly displaced supercells: 2 s on 4 vCPUs (AMD EPYC).", "r²SCAN+rVV10 single point, 116 runs: from 7 s (32 atoms, 2×2×2 k-mesh) to 18 s (40 atoms, 12 k-points) on 16 vCPUs, summing to 22 min.", "r²SCAN+rVV10 single point, 28 runs (24 atoms): from 18 s (9 k-points) to 25 s (12 k-points) on 4 vCPUs (AMD EPYC), summing to 9.9 min.", "r²SCAN DFPT permittivity and Born charges with their ground state (8 atoms, 147 k-points, 8×8×8 k-mesh for the density and further k-points of its own for the field's response): 83 s on 16 vCPUs (AMD EPYC).", "phono3py and FourPhonon, phonon Boltzmann transport with three-phonon scattering and randomly sampled four-phonon processes, after a fit of force constants to given forces (8 atoms, 1,210 three-phonon q-points): 3.1 min on 16 vCPUs (Intel Xeon).", "Together these used 7.6 vCPU-hours."]}}